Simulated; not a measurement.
{"formula": "HfGe", "space_group": "Fm-3m", "property": "orbital make-up of the electronic states", "method": {"name": "r²SCAN, with Löwdin's projections of the states", "program": "our DFT code", "known_error": "In our tests on 61 crystals, our DFT code and VASP agreed within 0.05 eV on a centre and 1 point on a share nine times in ten, but another choice of orbitals often changes a share by 10 to 60% of itself, and typically moves a centre by 0.1 eV, or by 0.3 for an early metal's d and 0.7 for a metal's p."}, "notes": ["Our DFT code projects the states on free atoms' orbitals, made orthogonal by Löwdin's method, and our own script averages over energy, so counts and shares are approximate.", "A shell's centre is the mean energy of the middle 80% of its filled states, over all its element's atoms, and its marks are the means around their 10% and 90% points. Its count includes its share of the bonds, so a formally empty shell has one too.", "Energies are from the Fermi level, and states are counted down to −17 eV. A shell may have gaps between its marks, so its centre is a mean and needn't be a level. Weight in a distant band can pull a mark far out, and the centre too.", "Densities of states are of both spins, and are converged to about 5%, except beside narrow peaks and in dips. Those at the Fermi level are averaged over about 0.1 eV, so beside a steep edge they take in its tail.", "The rest of the states lies in shells that aren't named, such as most elements' outer s, or in no orbital, as between the atoms. Most metals' empty p shells aren't projected on, so their neighbours' counts and shares take in part of that weight.", "These states are calculated without spin–orbit coupling, which would split Hf 5d."], "values": {"filled_shells": {"Hf 5d": {"electrons_per_atom": 3.0, "centre_eV": -2.77, "lower_mark_eV": -7.6, "upper_mark_eV": -1.1}, "Ge 4s": {"electrons_per_atom": 1.3, "centre_eV": -8.95, "lower_mark_eV": -10.2, "upper_mark_eV": -6.7}, "Ge 4p": {"electrons_per_atom": 3.1, "centre_eV": -2.75, "lower_mark_eV": -4.9, "upper_mark_eV": -1.1}}, "states_at_the_fermi_level_per_eV_per_atom": 0.21, "mean_states_per_eV_per_atom_in_ranges_from_the_fermi_level": {"−1.5 to 0 eV": 0.34, "−0.3 to 0 eV": 0.17, "0 to 0.3 eV": 0.23, "0 to 1.5 eV": 0.37}, "shares_at_the_fermi_level_percent": {"Hf 5d": 48, "Ge 4p": 48, "Ge 4s": 1, "the rest": 3}, "states_at_the_fermi_level_per_eV_per_atom_of_its_element": {"Hf 5d": 0.2, "Ge 4s": 0.002, "Ge 4p": 0.2}}, "structure": {"cell": {"a": 5.417}, "sites": [["Hf", "4a", 0, 0, 0], ["Ge", "4b", 0.5, 0.5, 0.5]], "relaxed_in": "r²SCAN", "starting_structure": "a calculated one from the Open Quantum Materials Database"}, "ground_state": {"method": "r²SCAN", "program": "our DFT code", "energy_above_hull_meV_per_atom": 6, "magnetic_order": "none"}, "notes_on_the_results": {"notes": ["Within 1.5 eV of the Fermi level the density of states, per eV and atom and averaged over about 0.1 eV, is highest (0.67) at the lower end of that range. Within 1.5 eV of the Fermi level it is lowest (0.16) at −0.20 eV."]}, "run_times": {"this_property": ["Our DFT code, r²SCAN single point with density of states (2 atoms, 11×11×11 k-mesh, 21×21×21 k-mesh for the density of states): 6 s on 4 vCPUs (AMD EPYC)."]}}